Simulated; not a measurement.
{"formula": "SrCoSi2", "space_group": "Cmcm", "property": "electric field gradients and quadrupole couplings", "method": {"name": "r²SCAN", "program": "dft", "known_error": "In our tests on 74 crystals, 83 quadrupole couplings of various elements lay typically 10% from the measured ones, and within 25% four times in five, though small ones can be far off."}, "notes": ["The gradients are for atoms at rest. Vzz is the tensor's principal value of largest size. A coupling is the size of eQVzz/h, for the isotope's tabulated quadrupole moment Q (Stone, IAEA, INDC(NDS)-0833, 2021).", "The remaining notes are on the crystal's structure and ground state.", "r²SCAN puts the magnetic metals Cr, Fe and Co too low in energy beside many of their compounds, so one that has been made can seem unstable, most of all where that element is among its competing phases."], "caution": "Some of these results are doubtful; see the notes after them.", "values": {"sites": {"Sr": {"Vzz_1e21_V_per_m2": -6.54, "asymmetry": 0.8, "isotope": "87Sr", "quadrupole_coupling_size_MHz": 48.2, "highest_NQR_line_MHz": 7.61}, "Co": {"Vzz_1e21_V_per_m2": -3.01, "asymmetry": 0.52, "Vzz_axis": "along a", "isotope": "59Co", "quadrupole_coupling_size_MHz": 30.6, "highest_NQR_line_MHz": 6.37}, "Si": {"Vzz_1e21_V_per_m2": 3.09, "asymmetry": 0.25}}}, "structure": {"cell": {"a": 3.821, "b": 11.579, "c": 6.555}, "sites": [["Sr", "4c", 0, 0.0513, 0.25], ["Co", "4c", 0, 0.7822, 0.25], ["Si", "8f", 0, 0.3161, 0.0594]], "relaxed_in": "r²SCAN", "starting_structure": "a guess, made by putting other elements into a known structure and scaling its cell"}, "ground_state": {"method": "r²SCAN", "program": "dft", "energy_above_hull_meV_per_atom": 44, "magnetic_order": "none"}, "notes_on_the_results": {"notes": ["By Löwdin's projections, Co's d orbitals hold 8.07 electrons, and dxy + dx²−y² − (dxz + dyz)/2 − dz² is +0.01, with z along the axis of Vzz. These counts move charge from anions to cations, so they compare only between sites with like neighbours, and to about 0.03 electron. A positive imbalance makes Vzz more positive, but uneven p orbitals, which aren't counted, often outweigh it.", "At Sr and Si, a coarser mesh of k-points may change the gradient by up to a quarter, or by 0.04 × 10²¹ V/m² where it is small.", "The remaining notes are on the crystal's structure and ground state.", "The crystal's relaxation moved far from the starting structure."]}, "run_times": {"this_property": ["r²SCAN single point with electric field gradients, 2 runs (8 atoms): 11 s (1,344 k-points) and 15 s (2,700 k-points) on 16 vCPUs (AMD EPYC).", "r²SCAN single point (8 atoms, 600 k-points): 23 s on 4 vCPUs (AMD EPYC).", "Together these used 8.5 vCPU-minutes."]}}